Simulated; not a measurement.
{"formula": "CaGe2", "space_group": "P6_3mc", "property": "Seebeck coefficient against doping and temperature", "of": {"carriers": "electrons"}, "method": {"name": "Boltzmann equation at a constant relaxation time, on HSE06's bands with spin–orbit coupling, as our own script fitted them to its levels and r²SCAN's", "program": "The DFT code and BoltzTraP2 26.3.1", "known_error": "In our tests on five undoped semimetals at 300 K, it had the wrong sign in two, and missed the measured coefficients by 8 to 79 μV/K, while it gave another, Fe₂VAl, a false gap of about 1 eV. In later tests with the DFT code on ScAs and WSi₂, whose bands overlap by over 1 eV, it had the right signs, and missed their small coefficients by up to 7 μV/K. Our only test on a doped crystal whose bands overlap by over 0.1 eV in r²SCAN was Cu₃SbSe₄, which is really a semiconductor, and there it missed measured coefficients by up to 370 μV/K. Our checks add no k-points between the lines that a note describes, so a value can occasionally be off by several times what they show, above all where many bands cross near an edge, as in a supercell."}, "notes": ["Each mass is that of one parabolic band with as many electrons and the same conductivity or Seebeck coefficient. Those are of the electrons alone, and count the undoped crystal's own among them.", "The values without an axis are for grains of all orientations side by side.", "While one sign of carrier conducts, the coefficient depends on how the relaxation time changes with energy, and not on its length. The second set of values has scattering in proportion to the density of states, which in doped crystals missed measurements by more, nearly always falling short, and sometimes had the wrong sign. Among undoped semimetals it had the measured sign in CoSi, NbP, NbAs, TaAs and ScAs, but on r²SCAN's bands not in Fe₂VAl.", "Doping only moves the Fermi level in the static crystal's bands, which is crude at 10²¹ per cm³. Phonon drag and polarons are left out, and whether the crystal can be so doped or so heated isn't calculated."], "caution": "Some of these results are doubtful; see the notes after them.", "values": {"net_doping_per_cm3": [1e+18, 1e+19, 1e+20, 1e+21], "seebeck_coefficient_microvolt_per_K": {"300 K": [-33, -33, -36, -31], "600 K": [-57, -57, -62, -60], "900 K": [-70, -71, -78, -82]}, "seebeck_coefficient_with_scattering_by_density_of_states_microvolt_per_K": {"300 K": [22, 21, 14, -7], "600 K": [57, 56, 47, -5], "900 K": [64, 64, 62, 14]}, "seebeck_coefficient_by_axis_microvolt_per_K": {"a": {"300 K": [-45, -45, -46, -36], "600 K": [-80, -80, -83, -70], "900 K": [-101, -102, -107, -97]}, "c": {"300 K": [-9, -9, -11, -10], "600 K": [-11, -11, -15, -18], "900 K": [-6, -6, -11, -21]}}, "conductivity_over_relaxation_time_1e18_per_ohm_m_s": {"300 K": [52, 52, 58, 120], "600 K": [53, 54, 59, 120], "900 K": [56, 56, 61, 120]}, "conductivity_over_relaxation_time_by_axis_1e18_per_ohm_m_s": {"a": {"300 K": [52, 52, 61, 150], "600 K": [53, 54, 62, 140], "900 K": [56, 57, 64, 140]}, "c": {"300 K": [52, 52, 53, 72], "600 K": [53, 53, 54, 69], "900 K": [55, 55, 56, 67]}}, "undoped_seebeck_coefficient_microvolt_per_K": {"300 K": -33, "600 K": -57, "900 K": -70}, "undoped_seebeck_coefficient_with_scattering_by_density_of_states_microvolt_per_K": {"300 K": 22, "600 K": 57, "900 K": 64}, "undoped_seebeck_coefficient_by_axis_microvolt_per_K": {"a": {"300 K": -45, "600 K": -80, "900 K": -101}, "c": {"300 K": -9, "600 K": -11, "900 K": -6}}, "undoped_conductivity_over_relaxation_time_1e18_per_ohm_m_s": {"300 K": 52, "600 K": 53, "900 K": 56}, "undoped_conductivity_over_relaxation_time_by_axis_1e18_per_ohm_m_s": {"a": {"300 K": 51, "600 K": 53, "900 K": 56}, "c": {"300 K": 52, "600 K": 53, "900 K": 55}}, "undoped_carriers_of_each_sign_per_cm3": {"300 K": 2.2e+20, "600 K": 2.4e+20, "900 K": 2.6e+20}, "fermi_level_above_the_conduction_band_bottom_eV": {"300 K": [0.13, 0.13, 0.15, 0.3], "600 K": [0.11, 0.11, 0.14, 0.29], "900 K": [0.08, 0.08, 0.11, 0.27]}, "conductivity_mass_in_electron_masses": {"300 K": [0.26, 0.26, 0.27, 0.31], "600 K": [0.28, 0.28, 0.28, 0.32], "900 K": [0.3, 0.3, 0.3, 0.34]}, "seebeck_mass_in_electron_masses": {"300 K": [1.1, 1.1, 1.2, 1.5], "600 K": [1.2, 1.2, 1.3, 1.5], "900 K": [1.3, 1.3, 1.4, 1.5]}, "highest_power_factor_over_relaxation_time_1e10_W_per_m_K2_s": {"300 K": 12, "600 K": 43, "900 K": 79}, "doping_at_that_power_factor_per_cm3": {"300 K": 7e+20, "600 K": 1e+21, "900 K": 1e+21}, "seebeck_coefficient_at_that_power_factor_microvolt_per_K": {"300 K": -35, "600 K": -60, "900 K": -82}, "overlap_of_these_bands_eV": 0.72}, "structure": {"cell": {"a": 4.001, "c": 10.151}, "sites": [["Ca", "2b", "1/3", "2/3", 0], ["Ge", "2a", 0, 0, 0.2077], ["Ge", "2b", "1/3", "2/3", 0.3123]], "relaxed_in": "r²SCAN", "starting_structure": "a calculated one from the Materials Project"}, "ground_state": {"method": "r²SCAN", "program": "dft", "energy_above_hull_meV_per_atom": 0, "magnetic_order": "none"}, "notes_on_the_results": {"notes": ["The bands are r²SCAN's, corrected by a fit to HSE06's own levels at 56 k-points. Near the edges the fit misses a point that is left out of it by about 7 meV, on average.", "The bands have an overlap of 0.72 eV, against an overlap of 0.60 eV in r²SCAN with spin–orbit coupling. A narrow gap or an overlap can change much with the method, and these results with it.", "Within 0.3 eV of their bottom, the conduction bands have minima at a point near k = (0.37, 0, 0) (6 valleys) and at M (3 valleys, 0.20 eV higher). Here k is in the reciprocal axes of the conventional cell. Valleys with a barrier of under 15 meV between them count as one. Where two bands cross, the interpolation can make the crossing look like a valley.", "The sums count the calculated bands' states within 1.2 eV of the band edges, with BoltzTraP2's limit on the Fermi function's argument (fd._FD_XMAX) set to 60. For the second set, our script finds the mean squared velocity at each energy in bins of 0.005 meV, on up to eight randomly shifted k-meshes.", "BoltzTraP2 interpolated the bands from 1,515 k-points that symmetry leaves distinct, and misses further points near the edges by about 1 meV. The crystal's lattice planes lie up to 10.2 Å apart, so each k-point near a band edge was put on a line of 16 across the zone, at right angles to those planes. As a check, the sums were repeated with lines of half as many, and with a Fourier series that is smoother from one line to the next, and on a coarser mesh of the interpolated bands, each time with other random shifts. That changes the given tables of Seebeck coefficients and conductivities by 4% or less, with a coefficient's size taken as at least 86 μV/K and at most 500.", "If the real crystal has a gap, even HSE06 may leave it too narrow or closed, since the structure was relaxed without one, which can move the bonds that set it.", "The undoped crystal's own electrons and holes change the coefficient by 10 μV/K or more up to 10²¹ per cm³ at 300 K, up to 10²¹ at 600 K and up to 10²¹ at 900 K, and the second set's often at heavier doping and lower temperature too. Those values hang on the overlap, and on giving electrons and holes the same relaxation time.", "The undoped values hang on the overlap, and the coefficient above all on the assumption that electrons and holes have the same relaxation time. At 300, 600 and 900 K the two sets disagree even in its sign, so the bands alone don't settle it.", "The highest power factor is sought among the dopings of 10¹⁷ to 10²¹ per cm³ that give the coefficient the carriers' own sign, and leave the Fermi level within 0.5 eV of the overlap. At 600 and 900 K it is still rising at one of those limits. At 300, 600 and 900 K its coefficient is under 100 μV/K in size, so the carriers' own conduction of heat would leave a poor thermoelectric."]}, "run_times": {"this_property": ["r²SCAN+SOC single point with band energies, 9 runs (6 atoms, 400 k-points): from 9 s (bands at 3 k-points) to 30 s (bands at 153 k-points) on 16 vCPUs (AMD EPYC), summing to 2.9 min.", "Gaussian-process model of a hybrid's correction to the bands, 4 runs: 2 to 3 s each on 4 vCPUs (AMD EPYC), summing to 10 s.", "HSE06+SOC single point with band energies, 3 runs (6 atoms, 50 k-points, light settings): from 1.9 min (bands at 14 k-points) to 3.3 min (bands at 18 k-points) on 16 vCPUs (AMD EPYC), summing to 7.4 min.", "r²SCAN+SOC single point with band energies, 6 runs (6 atoms, 400 k-points): from 31 s (bands at 153 k-points) to 4.2 min (bands at 154 k-points) on 16 vCPUs (Intel Xeon), summing to 17 min.", "BoltzTraP2, band interpolation and Boltzmann transport, 4 runs (6 atoms, 18 bands): from 66 s to 2.5 min (both of those: 1,515 irreducible k-points) on 4 vCPUs (AMD EPYC), summing to 7.3 min.", "BoltzTraP2, band interpolation and search for valleys (6 atoms, 18 bands, 598 irreducible k-points): 30 s on 4 vCPUs (AMD EPYC).", "Together these used 7.8 vCPU-hours."]}}